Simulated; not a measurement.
{"step": "SiBr3Cl* → SiBr2Cl* + Br*", "face": "TaSi₂(10-12)", "about": "Part of a network of reactions for the thermal atomic layer deposition of TaSi2 on itself. The slab was cut from the crystal at rev-vdW-DF2's lattice (a = 4.800, c = 6.586 Å), and is 7.6 Å thick, with its lowest 52% of atoms held and Si outermost. In rev-vdW-DF2 it had the lowest surface energy of 24 endings of 6 low-index faces that aren't polar, each in its smallest cell, at chemical potentials midway between those of the film's equilibria with its two neighbouring solids. In rev-vdW-DF2's tests of this slab with Cl, CO and an adatom, a finer k-mesh than the energies' moved an energy of adsorption by up to 0.009 eV (0.6%), a wider cell (where the site was the same) by 0.01 eV (0.7%), and more held layers by 0.06 eV (3.8%), where the percentages are of those energies' mean size.", "method": "Plane-wave PAW DFT in our DFT code. rev-vdW-DF2 made the structures and vibrations, from starts that learned potentials proposed, and r²SCAN+rVV10, optB88-vdW and RPBE are single points on those structures. optB88-vdW is close kin to rev-vdW-DF2, so their agreement shows little, and RPBE has no dispersion, so it binds large fragments too weakly. A star marks what is adsorbed. Each fragment is alone in its cell on a clean face, where a film that grows is crowded and rough. Energies are electronic, with no zero-point energy unless they say so. The slab is Ta27Si60, with its lowest 45 atoms held, in a cell of 1.53 nm² by 27.5 Å, with a dipole correction. Its k-mesh is 2×2 shifted for structures and 3×3 shifted for energies, which are extrapolated from a Gaussian smearing of 0.2 eV. Each energy had a search for lower electronic states. rev-vdW-DF2's also tested for a magnet, and the other methods have spin only where it found one. Wavenumbers are with the slab held still, so by the reduced mass the stretch of a bond to one of its atoms is too low, by up to about half where that atom is much the lighter. Reactants and products are each at their lowest found, and apart, from runs that aren't among those timed here. For a metal complex that any cycle doses, a whole silane, H2, O2, O3 and N2O, that is only among the forms in which it lands from the gas. Free molecules and solids were relaxed in rev-vdW-DF2 too, in cells and meshes of their own, and each method has one cutoff for them and the slab. Atoms count as bonded within 1.22 times the sum of their covalent radii plus 0.1 Å, and hollows of different stacking aren't told apart.", "search": "The learned potential PET-MAD began 18 scans and 40 guesses with the bonds half made, and refined the lowest, which it also tried at 24 other places. Another learned potential climbed from 32 copies of the lowest tops. DFT tried 3 of the lowest paths, and a lower one may exist. Moves between sites and conformers are taken to be faster than the step. One calculator jumped between all these structures, which is the likely cause of any warning on its trajectory's energy.", "known_errors": ["Against 15 barriers of small molecules on Ru, Rh, Ir and NiAl, derived from measurements (three are those of functionals that match molecular beams, one of them RPBE), the mean absolute error was 0.41 eV (46% of the mean size) in rev-vdW-DF2, 0.50 (55%) in r²SCAN+rVV10, 0.35 (39%) in optB88-vdW and 0.16 (18%) in RPBE. On average rev-vdW-DF2 put the 7 from the gas 0.56 eV (77%) too low, the 5 splittings on the surface 0.29 eV (31%) too low and the 3 recombinations 0.28 eV (22%) too high. In rev-vdW-DF2, 29 differences between them of over 0.2 eV (0.87 on average) were 58% off, and 86% had the right sign. So rev-vdW-DF2 missed our pass mark (0.2 eV and 25%, with differences under 50% off and 85% right in sign). RPBE met it. Trends between faces are barely tested. No measured case had a halogen, a precursor or a large ligand, or was on Mo or a silicide.", "A random 162 steps were searched again on PET-MAD alone, about three times as hard and from another seed. In rev-vdW-DF2 its top was over 0.1 eV lower (about 14% of a typical barrier) in 24, and that much higher in 11. Only 10 of the lower ones were converged saddles that lead to the products, and those were at most 0.5 eV lower.", "As a test of the program alone, VASP made r²SCAN+rVV10 single points on the same structures for 1099 steps of smaller fragments without spin. Its barriers differed from our DFT code's by a mean 0.004 eV (0.6% of their mean size), and by at most 0.03."], "outcome": "The top is a saddle that was converged on DFT's forces, with a negative curvature along its mode. DFT relaxations from its two sides gave the structures before and after it. Those could stop at 0.05 eV/Å, so either may be a shelf and no true minimum.", "top_above_the_reactants_eV": {"rev-vdW-DF2": 0.32, "r²SCAN+rVV10": 0.42, "optB88-vdW": 0.38, "RPBE": 0.58, "range": "0.26 eV, 61% of their mean size (0.10 eV without RPBE)"}, "top_above_the_free_molecule_eV": {"rev-vdW-DF2": -0.19, "r²SCAN+rVV10": -0.1, "optB88-vdW": -0.25, "RPBE": 0.85, "range": "1.10 eV, 317% of their mean size (0.15 eV without RPBE)", "signs": "differ, but only by RPBE's"}, "reaction_energy_eV": {"rev-vdW-DF2": -1.36, "r²SCAN+rVV10": -1.33, "optB88-vdW": -1.21, "RPBE": -0.8, "range": "0.56 eV, 48% of their mean size (0.15 eV without RPBE)", "signs": "agree"}, "rates": {"about": "By transition-state theory, at kT/h over the highest in free energy of the top and the two sides, with no tunnelling, diffusion or count of equivalent paths. Where two fragments meet, a constant is per site, and is to be multiplied by both coverages. The adsorbate's atoms vibrate harmonically on a rigid slab, with imaginary modes and those under 50 cm⁻¹ raised to that, which understates the entropy of what is loosely bound.", "°C": [200, 300, 400], "forward": {"rev-vdW-DF2_zero_point_change_to_the_top_eV": -0.02, "rev-vdW-DF2_prefactor_over_the_top_at_300_°C_per_s": "3.4e+12", "log10_rate_constant_per_s": {"rev-vdW-DF2": [9.3, 9.9, 10.3], "r²SCAN+rVV10": [8.2, 9.0, 9.5], "optB88-vdW": [8.7, 9.4, 9.9], "RPBE": [6.5, 7.6, 8.4], "range": [2.8, 2.3, 1.9], "range_without_RPBE": [1.1, 0.9, 0.8]}}, "backward": {"rev-vdW-DF2_zero_point_change_to_the_top_eV": 0.0, "rev-vdW-DF2_prefactor_over_the_top_at_300_°C_per_s": "3.7e+12", "log10_rate_constant_per_s": {"rev-vdW-DF2": [-5.4, -2.3, -0.1], "r²SCAN+rVV10": [-6.1, -2.8, -0.5], "optB88-vdW": [-4.4, -1.5, 0.6], "RPBE": [-2.2, 0.4, 2.2], "range": [3.9, 3.2, 2.7], "range_without_RPBE": [1.7, 1.3, 1.1]}}, "from_the_gas": {"about": "Of an ideal gas that is trapped at every collision, and then either leaves or takes this step, on 15 sites a nm².", "collisions_per_site_and_s_at_10_Pa": [4600.0, 4200.0, 3900.0], "log10_chance_per_collision": {"rev-vdW-DF2": [-2.9, -3.1, -3.2], "r²SCAN+rVV10": [-3.9, -3.9, -3.8], "optB88-vdW": [-2.2, -2.5, -2.7], "RPBE": [-13.9, -12.2, -10.9], "range": [11.7, 9.7, 8.2], "range_without_RPBE": [1.7, 1.4, 1.1]}}}, "in_rev-vdW-DF2": {"apart": {"SiBr3Cl*": "no bond to the slab", "Br*": "Br to 1 Si and 1 Ta", "SiBr2Cl*": "Si to 1 Ta; Br to 1 Ta"}, "along_the_path": {"before": {"eV_against_the_top_on_the_structures_mesh": -0.27, "parting_Si2–Br4_Å": 2.21, "bonded": "no bond to the slab"}, "top": {"eV_against_the_top_on_the_structures_mesh": 0.0, "parting_Si2–Br4_Å": 2.37, "bonded": "Br to 1 Ta"}, "after": {"eV_against_the_top_on_the_structures_mesh": -1.13, "parting_Si2–Br4_Å": 3.65, "bonded": "Si to 1 Si; Br to 1 Si and 1 Ta"}}, "at_the_top": {"bonds_to_the_slab_Å": {"Br4–Ta(s)": [2.86]}, "own_bonds_Å": {"Cl1–Si2": 2.07, "Si2–Br3": 2.24, "Si2–Br4": 2.37, "Si2–Br5": 2.24}, "bader_charge_e": -0.21, "bader_charges_e": {"Cl1": -0.71, "Si2": 2.25, "Br3": -0.6, "Br4": -0.54, "Br5": -0.61}, "work_function_eV": {"clean": 4.94, "with_it": 5.02}, "d_band_centre_of_the_bonded_atoms_when_clean_eV": 0.62, "largest_move_of_a_slab_atom_Å": 0.14, "wavenumbers_cm-1": "77i 14 27 37 46 50 74 84 113 148 150 197 382 446 486", "structure_Å": "Cl1 0.00 0.00 4.99; Si2 0.25 -0.54 3.00; Br3 2.43 -1.05 2.91; Br4 -0.49 1.52 2.09; Br5 -1.19 -2.23 2.73; Ta(s) -0.97 1.05 -0.70"}}, "notes": ["SiBr3Cl* is taken as it lands from the gas, with no full bond from its Si to the slab. A form with one may be much lower, and may be the one in which it lands on another face.", "In RPBE the reactant lies above the free molecule at this structure, so that method's rates here mean little."], "run_times": ["a search for a fragment's poses with the learned potential PET-MAD (92 atoms): 614 s on 16 vCPUs (AMD EPYC).", "a search for a step's saddles with the learned potential PET-MAD (92 atoms): 1,572 s on 16 vCPUs (AMD EPYC).", "rev-vdW-DF2 search for a saddle and its ends in our DFT code, with the learned potential PET-MAD choosing the steps, 2 runs (92 atoms): 1,012 to 1,069 s each on 16 vCPUs (AMD EPYC).", "rev-vdW-DF2 relaxation of a slab in our DFT code (87 atoms): 36 s on 16 vCPUs (AMD EPYC).", "rev-vdW-DF2 single point on a slab in our DFT code, with a search for lower electronic states, 3 runs (87 to 92 atoms): 43 to 578 s each on 16 vCPUs (AMD EPYC).", "r²SCAN+rVV10 single point on a slab in our DFT code, with a search for lower electronic states, 2 runs (87 to 92 atoms): 309 to 316 s each on 16 vCPUs (AMD EPYC).", "optB88-vdW single point on a slab in our DFT code, with a search for lower electronic states, 2 runs (87 to 92 atoms): 106 to 108 s each on 16 vCPUs (AMD EPYC).", "RPBE single point on a slab in our DFT code, with a search for lower electronic states, 2 runs (87 to 92 atoms): 67 to 97 s each on 16 vCPUs (AMD EPYC).", "searches for saddles and their ends with a learned potential, and not DFT (92 atoms): 21 s on one shared H100.", "rev-vdW-DF2 force constants of an adsorbate by finite differences in our DFT code (92 atoms): 728 s on 16 vCPUs (AMD EPYC)."]}